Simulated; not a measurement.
{"formula": "KBaLaF6", "space_group": "P-6", "property": "orbital make-up of the electronic states", "method": {"name": "r²SCAN, with Löwdin's projections of the states", "program": "our DFT code", "known_error": "In our tests on 61 crystals, our DFT code and VASP agreed within 0.05 eV on a centre and 1 point on a share nine times in ten, but another choice of orbitals often changes a share by 10 to 60% of itself, and typically moves a centre by 0.1 eV, or by 0.3 for an early metal's d and 0.7 for a metal's p."}, "notes": ["Our DFT code projects the states on free atoms' orbitals, made orthogonal by Löwdin's method, and our own script averages over energy, so counts and shares are approximate.", "A shell's centre is the mean energy of the middle 80% of its filled states, over all its element's atoms, and its marks are the means around their 10% and 90% points. Its count includes its share of the bonds, so a formally empty shell has one too.", "What a shell has below the lowest energy that is counted, as in the 2s bands of N, O and F, is left out, so its count can be short.", "Energies are from the valence-band top, and states are counted down to −12 eV, or −17 for K 3p and Ba 5p. A shell may have gaps between its marks, so its centre is a mean and needn't be a level. Weight in a distant band can pull a mark far out, and the centre too.", "The shares of the highest filled and the lowest empty state are means over any states that are degenerate with them. Those within 0.3 eV can differ, since a flatter band nearby can outweigh that state.", "The rest of the states lies in shells that aren't named, such as most elements' outer s, or in no orbital, as between the atoms. Most metals' empty p shells aren't projected on, so their neighbours' counts and shares take in part of that weight.", "The empty d shell of Ba is projected on for the shares, and not for the counts.", "The d shells of Ba and La are wide enough to take in part of the neighbours' states, so their weight in the filled states can be too high.", "The f shell of La is empty in the free atom, so its count is mixed in from other states, and its weight in the filled states depends much on the projection.", "r²SCAN puts the empty f levels of La too low, so their share of the lowest empty states can be too high.", "These states are calculated without spin–orbit coupling, which would split Ba 5p.", "The remaining notes are on the crystal's structure and ground state.", "The gap of a halide in r²SCAN is typically 25 to 35% too narrow, by our tests."], "values": {"filled_shells": {"K 3p": {"electrons_per_atom": 6.0, "centre_eV": -9.37, "lower_mark_eV": -9.5, "upper_mark_eV": -9.3}, "Ba 5p": {"electrons_per_atom": 5.9, "centre_eV": -8.14, "lower_mark_eV": -8.4, "upper_mark_eV": -6.6}, "La 5d": {"electrons_per_atom": 0.9, "centre_eV": -1.71, "lower_mark_eV": -2.2, "upper_mark_eV": -0.9}, "La 4f": {"electrons_per_atom": 0.2, "centre_eV": -0.99, "lower_mark_eV": -1.7, "upper_mark_eV": -0.4}, "F 2p": {"electrons_per_atom": 5.7, "centre_eV": -0.86, "lower_mark_eV": -1.9, "upper_mark_eV": -0.2}}, "shares_within_0.3_eV_of_the_valence_band_top_percent": {"F 2p": 96, "the rest": 3}, "shares_within_0.3_eV_of_the_conduction_band_bottom_percent": {"La 4f": 96, "La 5d": 2, "F 2p": 1}, "shares_of_the_highest_filled_state_percent": {"F 2p": 97, "the rest": 3}, "shares_of_the_lowest_empty_state_percent": {"La 4f": 76, "La 5d": 8, "Ba 5d": 2, "F 2p": 2, "the rest": 12}}, "structure": {"cell": {"a": 6.638, "c": 3.854}, "sites": [["K", "1a", 0, 0, 0], ["Ba", "1c", "1/3", "2/3", 0], ["La", "1f", "2/3", "1/3", 0.5], ["F", "3j", 0.425, 0.1017, 0], ["F", "3k", 0.0527, 0.6886, 0.5]], "relaxed_in": "r²SCAN", "starting_structure": "a calculated one, made by putting other elements into a structure from the Materials Project or the Crystallography Open Database and relaxing it with the learned potential PET-OMat"}, "ground_state": {"method": "r²SCAN", "program": "our DFT code", "energy_above_hull_meV_per_atom": 0, "magnetic_order": "none"}, "notes_on_the_results": {"notes": ["The highest energy at which K 3p holds most of the states is −9.29 eV, and the next band begins 0.75 eV above that. The highest energy at which Ba 5p holds most of the states is −7.84 eV, and the next band begins 5.45 eV above that.", "The remaining notes are on the crystal's structure and ground state.", "The crystal's relaxation began in space group P3 with 9 atoms in the primitive cell, and ended within 0.03 Å of the higher symmetry of space group P-6."]}, "run_times": {"this_property": ["Our DFT code, r²SCAN single point with density of states, 2 runs (9 atoms, 175 k-points, 1,500-point k-mesh for the density of states): 18 s each on 16 vCPUs (AMD EPYC).", "Of these, the runs added for the analysis of the shells (methods run: r²SCAN) used 4.8 vCPU-minutes.", "Of these, the runs added for the analysis of the band edges (methods run: r²SCAN) used 4.8 vCPU-minutes.", "A calculation may also rest on runs that weren't added for it."]}}